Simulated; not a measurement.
{"formula": "CsAl(SO4)2", "space_group": "P-3m1", "property": "spin–orbit splittings at the band edges", "method": {"name": "r²SCAN with spin–orbit coupling", "program": "dft", "known_error": "In our tests on 11 semiconductors with no atom heavier than tellurium, r²SCAN's split-off energies were typically 5% under the measured ones (in Carrier and Wei, arXiv:cond-mat/0403409), while its gaps are usually too narrow, and its spin splittings have had only one test against measurement (Sakano et al., arXiv:1205.3005)."}, "notes": ["The bands, and so the gap, were made self-consistent with spin–orbit coupling, with no atom moved.", "The crystal has an inversion, which with time reversal keeps every level twofold, so no band's spins are split.", "The remaining notes are on the crystal's structure and ground state.", "The gap in r²SCAN is typically 20 to 30% too narrow, by our tests."], "values": {"r²SCAN_gap_without_the_coupling_eV": 6.4, "r²SCAN_gap_with_the_coupling_eV": 6.4, "valence_top_at": "A", "conduction_bottom_at": "Γ", "valence_spin_splitting_meV": 0, "valence_spin_splitting_coefficient_α_eV_Å": 0, "conduction_spin_splitting_meV": 0, "conduction_spin_splitting_coefficient_α_eV_Å": 0}, "structure": {"cell": {"a": 5.01, "c": 8.535}, "sites": [["Cs", "1a", 0, 0, 0], ["Al", "1b", 0, 0, 0.5], ["S", "2d", "1/3", "2/3", 0.3111], ["O", "2d", "1/3", "2/3", 0.1412], ["O", "6i", 0.1731, 0.8269, 0.3687]], "relaxed_in": "r²SCAN", "starting_structure": "a calculated one from the Materials Cloud three-dimensional crystals database, as copied in the data set Massive Atomic Diversity"}, "ground_state": {"method": "r²SCAN", "program": "dft", "energy_above_hull_meV_per_atom": 31, "magnetic_order": "none"}, "notes_on_the_results": {"notes": ["Without the coupling, neither edge is a threefold level that lies clear of the other bands, so no split-off energy is given.", "The remaining notes are on the crystal's structure and ground state.", "The crystal lies 31 meV per atom above another structure of this formula, one from OQMD in space group P-3."]}, "run_times": {"this_property": ["r²SCAN+SOC single point with band energies (12 atoms, 75 k-points, with a search for the band edges over many further k-points): 8 s on 16 vCPUs (AMD EPYC)."]}}